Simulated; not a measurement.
{"formula": "C10H12N6O4S2", "space_group": "P-1", "property": "spin–orbit splittings at the band edges", "method": {"name": "r²SCAN with spin–orbit coupling", "program": "dft", "known_error": "In our tests on 11 semiconductors with no atom heavier than tellurium, r²SCAN's split-off energies were typically 5% under the measured ones (in Carrier and Wei, arXiv:cond-mat/0403409), while its gaps are usually too narrow, and its spin splittings have had only one test against measurement (Sakano et al., arXiv:1205.3005)."}, "notes": ["The bands, and so the gap, were made self-consistent with spin–orbit coupling, with no atom moved.", "The crystal has an inversion, which with time reversal keeps every level twofold, so no band's spins are split.", "Coordinates of k are in the reciprocal axes of the conventional cell.", "The remaining notes are on the crystal's structure and ground state.", "In a crystal of molecules, the gap in r²SCAN+rVV10 was typically 35 to 45% narrower than by G₀W₀ in our tests."], "values": {"r²SCAN_gap_without_the_coupling_eV": 3.56, "r²SCAN_gap_with_the_coupling_eV": 3.56, "valence_top_at": "near k = (0.25, −0.33, 0.25)", "conduction_bottom_at": "near k = (0.5, 0.25, 0.25)", "valence_spin_splitting_meV": 0, "valence_spin_splitting_coefficient_α_eV_Å": 0, "conduction_spin_splitting_meV": 0, "conduction_spin_splitting_coefficient_α_eV_Å": 0}, "structure": {"cell": {"a": 5.069, "b": 10.7, "c": 13.437, "alpha": 70.3, "beta": 87.66, "gamma": 83.18}, "sites": [["C", "2i", 0.0118, 0.2285, 0.2075], ["C", "2i", 0.0946, 0.0933, 0.2551], ["C", "2i", 0.0986, 0.5685, 0.3045], ["C", "2i", 0.2321, 0.3741, 0.586], ["C", "2i", 0.3119, 0.0364, 0.213], ["C", "2i", 0.3244, 0.9335, 0.9265], ["C", "2i", 0.3751, 0.8384, 0.5468], ["C", "2i", 0.3407, 0.251, 0.083], ["C", "2i", 0.4395, 0.1163, 0.1247], ["C", "2i", 0.4149, 0.199, 0.5224], ["H", "2i", 0.0105, 0.9662, 0.6768], ["H", "2i", 0.156, 0.7224, 0.7621], ["H", "2i", 0.1081, 0.0979, 0.9409], ["H", "2i", 0.1424, 0.4903, 0.0981], ["H", "2i", 0.1632, 0.6688, 0.0535], ["H", "2i", 0.2334, 0.765, 0.5743], ["H", "2i", 0.2733, 0.9367, 0.5045], ["H", "2i", 0.3829, 0.9315, 0.2498], ["H", "2i", 0.3931, 0.1316, 0.8631], ["H", "2i", 0.4717, 0.8467, 0.6152], ["H", "2i", 0.4351, 0.3163, 0.0144], ["H", "2i", 0.451, 0.6121, 0.5159], ["O", "2i", 0.1834, 0.8536, 0.9884], ["O", "2i", 0.2515, 0.1257, 0.5725], ["O", "2i", 0.4925, 0.6716, 0.1978], ["O", "2i", 0.4831, 0.4236, 0.2533], ["N", "2i", 0.0323, 0.5314, 0.6458], ["N", "2i", 0.132, 0.3064, 0.1226], ["N", "2i", 0.2235, 0.4989, 0.5829], ["N", "2i", 0.2158, 0.5739, 0.1035], ["N", "2i", 0.2686, 0.0651, 0.9038], ["N", "2i", 0.4133, 0.3243, 0.5281], ["S", "2i", -0.0014, 0.2853, 0.6682], ["S", "2i", 0.3524, 0.5568, 0.2122]], "relaxed_in": "r²SCAN+rVV10", "starting_structure": "a measured one from the Crystallography Open Database"}, "ground_state": {"method": "r²SCAN+rVV10", "program": "dft", "energy_above_hull_meV_per_atom": 220, "magnetic_order": "none"}, "notes_on_the_results": {"notes": ["Without the coupling, neither edge is a threefold level that lies clear of the other bands, so no split-off energy is given.", "The remaining notes are on the crystal's structure and ground state.", "Its volume ends 8% smaller than in the measured structure from which it began. The calculation leaves out thermal and zero-point expansion."]}, "run_times": {"this_property": ["r²SCAN single point, 2 runs (68 atoms): 6 s (16 k-points) and 27 s (72 k-points) on 16 vCPUs.", "r²SCAN single point with band energies, 3 runs (68 atoms, 16 k-points): from 23 s (bands at 17 k-points) to 44 s (bands at 70 k-points) on 16 vCPUs (Intel Xeon), summing to 1.7 min.", "r²SCAN+SOC single point with band energies (68 atoms, 16 k-points, with a search for the band edges over many further k-points): 87 s on 16 vCPUs (AMD EPYC).", "Together these used 60 vCPU-minutes."]}}